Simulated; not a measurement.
{"formula": "HgMn5Br12", "space_group": "C2/m", "property": "magnetic ordering temperature, exchange couplings and magnons", "method": {"name": "r²SCAN+U+rVV10 (U = 1.7 eV on Mn) fit to collinear orders' energies, with a classical Monte Carlo", "program": "The DFT code and UppASD 6.0.2", "known_error": "On oxides and fluorides with a U it was mostly too low, and came within a quarter of the measured ordering temperature for 7 of 9 in our first test but only 1 of 11 in a second, where it gave 0.1 to 2 times the measured one, and it was far too high for a ferromagnetic iodide."}, "notes": ["These values belong to the calculated collinear order, which may well not be the real one, and another order would have others.", "The couplings are from the energies of collinear orders, with the relaxed crystal held. 36 runs were made, in cells of up to 36 atoms. The k-meshes have 12 to 24 points.", "The Curie–Weiss temperature is much rougher than an ordering temperature, and can have the wrong sign where couplings compete.", "A coupling's neighbours are the number of such pairs that an atom of its first site has, on average.", "With the same couplings, quantum spins S would have mean-field and Curie–Weiss temperatures (S + 1)/S times as large as these classical ones.", "With a U the couplings and magnons may still be too strong. Classical spins order too low, which can hide that in the temperature.", "An element's sites are numbered as they come in the structure.", "The values leave out spin–orbit coupling.", "The remaining notes are on the crystal's structure and ground state.", "In our tests on five chlorides and bromides, the gap in r²SCAN with a U was up to 1.5 eV too narrow.", "With spin–orbit coupling a gap in r²SCAN+U+rVV10 is usually too narrow, so it needn't be nearer the real one than the gap without.", "r²SCAN+U+rVV10 can choose the wrong magnetic order, or give one to a crystal that really has none."], "caution": "Some of these results are doubtful; see the notes after them.", "structure": {"cell": {"a": 6.738, "b": 11.672, "c": 12.724, "beta": 79.85}, "sites": [["Hg", "2a", 0, 0, 0], ["Mn", "2d", 0, 0.5, 0.5], ["Mn", "4g", 0, 0.3334, 0], ["Mn", "4h", 0, 0.1667, 0.5], ["Br", "4i", 0.2064, 0, 0.3798], ["Br", "4i", 0.3887, 0, 0.8756], ["Br", "8j", 0.2068, 0.3335, 0.3799], ["Br", "8j", 0.1321, 0.1735, 0.1243]], "relaxed_in": "r²SCAN+U+rVV10 (U = 1.7 eV on Mn)", "starting_structure": "a guess, made by putting other elements into another crystal's structure, and relaxing or resizing it with learned potentials"}, "values": {"curie_temperature_K": null, "mean_field_temperature_K": null, "curie_weiss_temperature_K": 8.8, "model_keeps_the_order": null, "magnon_bandwidth_meV": null, "mean_spins_with_what_they_induce_μB": {"Mn1": 5.0, "Mn2": 5.0, "Mn3": 5.0}, "chief_couplings": [{"pair": "Mn1–Mn3", "distance_Å": 3.89, "neighbours": 4, "spins": "parallel", "J_meV": 0.75}, {"pair": "Mn1–Mn3", "distance_Å": 3.89, "neighbours": 2, "spins": "parallel", "J_meV": 0.69}, {"pair": "Mn1–Mn3", "distance_Å": 7.78, "neighbours": 4, "spins": "parallel", "J_meV": -0.35}, {"pair": "Mn2–Mn2", "distance_Å": 3.89, "neighbours": 1, "spins": "parallel", "J_meV": 1.26}, {"pair": "Mn2–Mn2", "distance_Å": 3.89, "neighbours": 2, "spins": "parallel", "J_meV": 1.17}, {"pair": "Mn2–Mn2", "distance_Å": 6.74, "neighbours": 4, "spins": "parallel", "J_meV": -0.13}, {"pair": "Mn2–Mn2", "distance_Å": 7.78, "neighbours": 2, "spins": "parallel", "J_meV": -0.24}, {"pair": "Mn3–Mn3", "distance_Å": 3.89, "neighbours": 1, "spins": "parallel", "J_meV": 0.73}, {"pair": "Mn3–Mn3", "distance_Å": 3.89, "neighbours": 2, "spins": "parallel", "J_meV": 0.69}, {"pair": "Mn3–Mn3", "distance_Å": 7.78, "neighbours": 2, "spins": "parallel", "J_meV": -0.34}, {"pair": "Mn1–Mn2", "distance_Å": 6.65, "neighbours": 4, "spins": "opposed", "J_meV": -0.09}, {"pair": "Mn2–Mn3", "distance_Å": 6.65, "neighbours": 2, "spins": "opposed", "J_meV": -0.15}, {"pair": "Mn2–Mn3", "distance_Å": 6.65, "neighbours": 2, "spins": "opposed", "J_meV": -0.08}]}, "ground_state": {"method": "r²SCAN+U+rVV10", "program": "dft", "energy_above_hull_meV_per_atom": 7, "magnetic_order": "ferrimagnetic", "kind_of_order_is_decided_in_this_method": false}, "notes_on_the_results": {"notes": ["They are fitted to E = −Σ J e·e over pairs of unit vectors, so a positive J favours parallel spins. There are 21 couplings, out to 7.8 Å, which take in those of longer bonds. Of the couplings, 8 are too small to tell from none, and taken as none. The fit has no separate term for 3 bonds within that reach, the shortest at 7.78 Å, so their couplings are either missing or taken in by others. The fit misses the energies by 0.11 meV per spin, where those energies span 3.1 meV per spin. So large a misfit could hide weak couplings that matter, so the results are rough.", "All of one atom's couplings add up to: Mn1 +3.37, Mn2 +3.26, Mn3 +3.41 meV. In such a sum each counts as positive where it favours this order. In the model, parallel spins lie 0.53 meV per spin above this order, with the structure held.", "Cooled in UppASD, the model ends in a spiral or canted state, 0.13 meV per spin below this order. That gain is 7.3% of the cooled state's energy. In that state the Mn1–Mn3 pairs at 3.89 Å that are parallel in this order have a mean cosine of +0.73, and the Mn1–Mn3 pairs at 7.78 Å that are parallel in this order have a mean cosine of −0.30. The gain is under twice what the fit misses its own energies by, so it doesn't show which state is really lower.", "In a classical Monte Carlo (UppASD) the cooled state orders at 7.2 K, against 14 K in mean field. Since that state isn't the collinear order that was calculated, neither of its temperatures is given as a value. In a ferrimagnet the Curie–Weiss temperature describes only the susceptibility far above the transition, and says little about the transition itself.", "The remaining notes are on the crystal's structure and ground state.", "The magnetic order is undecided, since the lowest states are too close to rank with confidence."]}, "run_times": {"this_property": ["r²SCAN+U+rVV10 single point, 36 runs (spin-polarised): from 10 s (18 atoms, 24 k-points) to 82 s (36 atoms, 12 k-points) on 16 vCPUs, summing to 16 min.", "UppASD, classical Heisenberg Monte Carlo temperature scan with the model's ground state (5 spins and 36 couplings per cell, supercells of some thousands of spins): 45 s on 16 vCPUs (AMD EPYC).", "Together these used 4.6 vCPU-hours."]}}